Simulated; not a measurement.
{"material": "amorphous SiO₂/largely crystalline HfO₂ with an oxide layer of 75% Yb and 25% Ta", "family": "dipole layers between amorphous silica and largely crystalline hafnia", "design": {"dopant": "Yb", "codopant": "Ta", "share": 25}, "added_cations_1e14_per_cm2": {"Ta": 1.81, "Yb": 5.44}, "method": "Learned potentials made this structure. NEP89 quenched the two films, and PET-MAD relaxed them, and then, with every mass set to 25 u, melted the middle of the stack at 5000 K, held it at 3200 K for 4.5 ps, cooled it to 1400 K in 9 ps and then to 100 K, and relaxed it. r²SCAN in VASP at 420 eV (PAW, Γ point, dipole correction) then relaxed it for up to 12 steps, towards 0.12 eV/Å. Atoms tagged 0 stayed where the potentials put them, and those tagged 2 moved as one body. A threshold shift is the vacuum step of a blank, which is the same stack with a layer of HfO₂, less this stack's. The learned potential is poor for open 4f shells, so it melted Lu in place of Yb, and only the DFT relaxation tells the two apart. There Yb is trivalent, with its 4f electrons held in the core, so their levels are left out of the gap. Our DFT code has no PAW file of Eu, Gd or Yb with 4f in the core, so VASP calculated these cells. The undoped ones are our DFT code's.", "check_against_measurements": "This method missed its check: for six elements, differences between mean shifts were 0.32 V off, where 0.25 was allowed and predicting no change gives 0.44. That supports a large change's direction, and not its size. The other quantities are unchecked. No measured shift was compared for Yb.", "limits": "There is no silicon channel, gate metal or fixed charge, and the layer was put at the interface by hand. The potentials have no explicit long-range electrostatics. PET-MAD's energies favour large dipoles more than r²SCAN's do, so it probably exaggerates differences between layers. The slab's free faces can set its gap. The melt's height is fixed by an assumed volume for each oxide, which the added thickness mostly repeats.", "note": "This is one small glass. Its step scatters from glass to glass by 0.6 to 1.2 V, depending on the layer, so only the mean of many is a prediction. A state's shares are of its weight inside VASP's PAW spheres, and another division would give other shares.", "zero_of_the_shifts": "The blank only adds HfO₂ to HfO₂, which should shift nothing, yet its vacuum step lies 0.26 ± 0.05 V from that of the stack with no layer, for an unknown cause. So the zero of these shifts is unsure by about that much, and those from the blank were mostly more negative than the measured ones.", "threshold_shift_of_all_cells_V": {"mean": 0.003, "standard_error": 0.075, "cells": 128, "mean_from_the_stack_with_no_layer": 0.268}, "r2SCAN": {"vacuum_step_hafnia_less_silica_eV": -0.411, "slab_gap_eV": 4.236, "highest_filled_state_shares": {"Si": 0.0, "O": 0.94, "Hf": 0.04, "Ta": 0.0, "Yb": 0.01}, "lowest_empty_state_shares": {"Si": 0.01, "O": 0.16, "Hf": 0.16, "Ta": 0.64, "Yb": 0.03}, "threshold_shift_V": -1.007, "largest_force_left_eV_per_angstrom": 0.247, "dopants": {"Ta": {"effective_coordination_number": 5.24, "oxygen_bond_angstrom": 1.955, "share_of_its_oxygens_on_Si": 0.17, "share_of_its_oxygens_on_Hf": 0.67}, "Yb": {"effective_coordination_number": 5.22, "oxygen_bond_angstrom": 2.191, "share_of_its_oxygens_on_Si": 0.39, "share_of_its_oxygens_on_Hf": 0.54}}, "Si_O_Si_bridges": 42, "oxygens_on_one_Si": 11, "O_O_bonds": 0}, "structure_from_the_learned_potentials": {"cell_angstrom": [10.5, 10.5, 29.0], "elements": "Si O O Si Si Si Si O O Si Si O Si O O O O O O Si O O Si O O O O Si O Si O Si O O O O O O Si O O O Si O Si O Si Si O Si O Si Si O O Si O O O O O O O Si O Si O O O O O O O O O Hf Hf Hf O O O Hf O Hf O Hf O Hf Hf Hf O O O Hf O O Hf Hf O O Hf Hf O O O Hf O O Hf O O Hf O O O O O Hf Hf O O Hf O O Hf O O Hf Hf O O O O O O O O O O O Hf O O O Ta O Ta O O O O O O Yb Yb Yb O O O Yb Yb O O Yb O O", "tags": "0001100000110101011101100110010111110111010011111000110111100100101010101212122222122221221121121121212111221112112121221122122221112112112111221111111111111111111111", "positions_angstrom": [[0.76, 0.581, 5.785], [4.452, 4.374, 7.951], [8.65, 3.185, 6.674], [4.873, 3.795, 14.752], [8.744, 5.129, 9.992], [4.683, 7.5, 6.485], [5.706, 1.906, 5.878], [0.191, 9.733, 6.492], [2.17, 0.05, 5.133], [8.631, 1.666, 6.085], [9.645, 8.624, 13.222], [3.662, 7.804, 10.662], [9.533, 9.768, 7.635], [9.58, 5.581, 11.205], [4.379, 6.017, 5.872], [0.102, 7.365, 13.689], [1.183, 1.844, 6.711], [2.823, 2.2, 11.846], [3.578, 3.012, 14.221], [10.447, 0.96, 12.978], [5.341, 3.475, 5.613], [5.625, 10.282, 9.468], [6.474, 5.987, 10.332], [3.704, 10.429, 7.388], [3.813, 7.754, 7.841], [3.799, 10.238, 11.325], [0.041, 9.94, 13.738], [9.352, 4.511, 7.278], [2.787, 3.875, 5.974], [2.279, 2.895, 13.204], [4.206, 8.718, 5.494], [6.548, 5.918, 13.399], [10.084, 9.862, 9.149], [5.71, 7.045, 14.244], [1.181, 1.76, 13.68], [5.415, 1.693, 11.337], [7.197, 1.58, 5.335], [6.435, 6.466, 11.841], [3.251, 4.32, 9.043], [8.07, 5.803, 13.899], [8.646, 0.603, 7.328], [4.003, 3.897, 10.407], [1.56, 3.396, 6.922], [2.054, 3.38, 8.467], [3.77, 7.017, 9.295], [0.182, 5.394, 16.381], [0.05, 9.726, 10.684], [4.01, 2.312, 10.793], [2.673, 5.83, 9.224], [7.62, 7.162, 7.633], [9.89, 1.242, 5.092], [4.726, 0.668, 8.418], [5.384, 0.047, 11.116], [5.984, 2.918, 15.554], [8.622, 8.436, 7.63], [2.877, 8.938, 11.541], [7.722, 6.659, 9.309], [3.761, 1.579, 9.357], [5.252, 6.341, 9.411], [9.582, 4.357, 8.874], [0.354, 4.46, 6.643], [1.478, 8.996, 10.709], [4.675, 0.869, 5.158], [4.265, 4.461, 6.327], [0.232, 0.665, 11.391], [3.661, 10.243, 5.763], [2.719, 8.688, 13.093], [8.454, 5.859, 7.049], [9.508, 8.824, 11.611], [5.608, 1.663, 7.495], [7.244, 4.538, 10.277], [6.298, 7.531, 6.746], [9.964, 5.17, 20.237], [6.453, 1.622, 23.906], [7.418, 8.471, 19.663], [5.015, 1.621, 22.38], [6.064, 1.529, 18.754], [10.27, 5.116, 22.376], [6.127, 10.37, 22.093], [8.898, 5.115, 23.844], [3.601, 6.876, 21.9], [10.265, 1.62, 22.377], [10.103, 3.504, 18.275], [5.012, 8.622, 22.385], [3.599, 10.374, 21.897], [7.6, 10.369, 23.478], [8.859, 3.361, 21.892], [3.45, 6.943, 19.726], [7.603, 6.868, 23.478], [7.604, 3.366, 23.476], [2.416, 1.769, 19.666], [4.593, 7.163, 18.012], [3.642, 8.626, 23.858], [0.584, 5.385, 18.425], [7.506, 5.086, 19.249], [8.853, 6.871, 21.893], [3.336, 10.342, 19.729], [8.603, 10.349, 19.835], [1.201, 8.621, 23.905], [6.632, 6.27, 16.77], [2.35, 6.871, 23.482], [8.656, 3.289, 19.735], [6.136, 3.369, 22.084], [9.869, 10.353, 18.266], [4.816, 10.421, 18.296], [3.65, 3.442, 19.802], [0.887, 3.368, 22.085], [6.459, 5.117, 23.905], [8.827, 10.072, 16.453], [7.777, 8.446, 16.88], [7.352, 0.036, 18.105], [2.352, 3.368, 23.479], [8.959, 1.46, 13.109], [2.22, 8.635, 20.077], [0.879, 6.87, 22.092], [4.758, 8.584, 20.146], [0.877, 10.372, 22.091], [8.466, 6.752, 19.846], [2.348, 10.372, 23.482], [8.894, 8.62, 23.848], [5.271, 8.776, 16.088], [6.048, 8.793, 18.116], [3.643, 1.621, 23.854], [3.608, 3.367, 21.896], [6.506, 4.327, 17.24], [6.128, 6.871, 22.094], [1.206, 5.118, 23.905], [10.264, 8.621, 22.378], [5.019, 5.118, 22.381], [2.945, 7.147, 15.618], [4.616, 4.925, 15.91], [9.975, 8.66, 20.238], [8.85, 10.371, 21.891], [4.627, 5.23, 20.299], [4.789, 1.584, 20.321], [6.454, 8.62, 23.908], [9.979, 1.606, 20.188], [8.364, 8.502, 14.175], [1.201, 1.624, 23.906], [7.448, 1.549, 20.24], [0.723, 8.672, 18.534], [4.969, 3.233, 18.265], [3.647, 5.119, 23.85], [8.893, 1.615, 23.85], [4.699, 6.944, 16.049], [1.397, 2.77, 16.617], [10.253, 3.477, 16.139], [9.657, 6.921, 18.256], [2.246, 4.763, 19.359], [5.7, 4.514, 13.51], [9.804, 3.632, 14.332], [7.351, 0.299, 15.23], [8.282, 4.316, 16.274], [8.655, 6.612, 16.034], [1.58, 8.479, 14.824], [0.832, 1.555, 18.334], [6.261, 9.78, 12.175], [1.838, 6.985, 18.29], [7.519, 2.775, 18.105], [6.39, 9.25, 14.191], [10.296, 5.281, 13.126], [1.985, 10.202, 18.136], [1.625, 4.327, 12.99], [7.921, 2.28, 14.713], [9.399, 1.668, 16.206], [0.044, 8.811, 16.361]]}, "structure_after_r2SCAN": {"cell_angstrom": [10.5, 10.5, 29.0], "elements": "Si O O Si Si Si Si O O Si Si O Si O O O O O O Si O O Si O O O O Si O Si O Si O O O O O O Si O O O Si O Si O Si Si O Si O Si Si O O Si O O O O O O O Si O Si O O O O O O O O O Hf Hf Hf O O O Hf O Hf O Hf O Hf Hf Hf O O O Hf O O Hf Hf O O Hf Hf O O O Hf O O Hf O O Hf O O O O O Hf Hf O O Hf O O Hf O O Hf Hf O O O O O O O O O O O Hf O O O Ta O Ta O O O O O O Yb Yb Yb O O O Yb Yb O O Yb O O", "tags": "0001100000110101011101100110010111110111010011111000110111100100101010101212122222122221221121121121212111221112112121221122122221112112112111221111111111111111111111", "positions_angstrom": [[0.76, 0.581, 5.785], [4.452, 4.374, 7.951], [8.65, 3.185, 6.674], [4.725, 3.866, 14.78], [8.722, 5.129, 9.982], [4.683, 7.5, 6.485], [5.706, 1.906, 5.878], [0.191, 9.733, 6.492], [2.17, 0.05, 5.133], [8.631, 1.666, 6.085], [9.538, 8.731, 13.161], [3.574, 7.812, 10.674], [9.533, 9.768, 7.635], [9.534, 5.654, 11.183], [4.379, 6.017, 5.872], [0.044, 7.527, 13.656], [1.183, 1.844, 6.711], [2.804, 2.236, 11.86], [3.402, 3.157, 14.222], [10.287, 1.11, 12.902], [5.341, 3.475, 5.613], [5.628, 10.285, 9.46], [6.431, 5.981, 10.328], [3.704, 10.429, 7.388], [3.813, 7.754, 7.841], [3.807, 10.248, 11.329], [-0.149, 10.1, 13.688], [9.352, 4.511, 7.278], [2.787, 3.875, 5.974], [2.157, 2.994, 13.144], [4.206, 8.718, 5.494], [6.442, 5.971, 13.399], [10.101, 9.897, 9.119], [5.606, 7.084, 14.27], [1.038, 1.88, 13.604], [5.402, 1.697, 11.345], [7.197, 1.58, 5.335], [6.303, 6.456, 11.83], [3.246, 4.326, 9.044], [7.977, 5.912, 13.842], [8.646, 0.603, 7.328], [3.999, 3.899, 10.405], [1.56, 3.396, 6.922], [2.054, 3.38, 8.467], [3.737, 7.034, 9.305], [-0.092, 5.6, 16.338], [0.017, 9.81, 10.663], [3.991, 2.313, 10.802], [2.656, 5.832, 9.206], [7.62, 7.162, 7.633], [9.89, 1.242, 5.092], [4.726, 0.668, 8.418], [5.391, 0.049, 11.107], [5.76, 2.96, 15.62], [8.622, 8.436, 7.63], [2.836, 8.985, 11.551], [7.693, 6.642, 9.296], [3.761, 1.577, 9.362], [5.219, 6.359, 9.408], [9.582, 4.357, 8.874], [0.354, 4.46, 6.643], [1.456, 9.112, 10.713], [4.675, 0.869, 5.158], [4.265, 4.461, 6.327], [0.119, 0.771, 11.334], [3.661, 10.243, 5.763], [2.632, 8.777, 13.109], [8.454, 5.859, 7.049], [9.458, 8.898, 11.544], [5.608, 1.663, 7.495], [7.22, 4.54, 10.277], [6.298, 7.531, 6.746], [9.628, 5.414, 20.164], [6.051, 1.846, 23.821], [7.085, 8.66, 19.458], [4.613, 1.845, 22.295], [5.747, 1.726, 18.636], [9.868, 5.34, 22.291], [5.725, 10.594, 22.008], [8.496, 5.339, 23.759], [3.199, 7.1, 21.815], [9.863, 1.844, 22.292], [9.757, 3.705, 18.211], [4.61, 8.846, 22.3], [3.197, 10.598, 21.812], [7.198, 10.593, 23.393], [8.457, 3.585, 21.807], [3.17, 7.264, 19.689], [7.201, 7.093, 23.393], [7.201, 3.59, 23.391], [2.117, 1.923, 19.63], [4.217, 7.491, 17.921], [3.24, 8.85, 23.773], [0.247, 5.578, 18.382], [7.181, 5.258, 19.222], [8.451, 7.095, 21.808], [3.045, 10.56, 19.638], [8.262, 10.551, 19.74], [0.799, 8.845, 23.82], [6.343, 6.601, 16.954], [1.948, 7.095, 23.397], [8.329, 3.46, 19.673], [5.734, 3.593, 22.0], [9.583, 10.568, 18.218], [4.558, 10.578, 18.215], [3.336, 3.62, 19.713], [0.484, 3.592, 22.0], [6.056, 5.341, 23.82], [8.618, 10.349, 16.362], [7.438, 8.752, 16.533], [7.086, 0.256, 17.951], [1.95, 3.593, 23.394], [8.82, 1.674, 12.988], [1.868, 8.914, 20.02], [0.477, 7.095, 22.007], [4.388, 8.817, 20.158], [0.475, 10.596, 22.006], [8.128, 6.958, 19.752], [1.946, 10.596, 23.397], [8.492, 8.845, 23.763], [4.909, 8.951, 15.899], [5.832, 8.998, 17.856], [3.241, 1.845, 23.769], [3.206, 3.591, 21.811], [6.279, 4.579, 17.28], [5.726, 7.096, 22.009], [0.804, 5.342, 23.82], [9.862, 8.846, 22.293], [4.617, 5.342, 22.296], [2.658, 7.184, 15.546], [4.503, 5.076, 15.874], [9.603, 8.863, 20.163], [8.447, 10.596, 21.806], [4.17, 5.468, 20.205], [4.477, 1.781, 20.219], [6.052, 8.844, 23.823], [9.63, 1.817, 20.121], [8.238, 8.538, 14.052], [0.799, 1.848, 23.821], [7.104, 1.717, 20.137], [0.416, 8.894, 18.498], [4.706, 3.46, 18.222], [3.245, 5.344, 23.765], [8.491, 1.84, 23.766], [4.421, 7.088, 16.003], [1.093, 2.92, 16.538], [9.971, 3.682, 16.109], [9.288, 7.147, 18.151], [1.824, 4.641, 19.055], [5.651, 4.526, 13.558], [9.617, 3.793, 14.28], [7.222, 0.492, 15.02], [7.962, 4.599, 16.206], [8.391, 6.843, 15.974], [1.434, 8.689, 14.844], [0.545, 1.779, 18.308], [6.268, 9.758, 12.142], [1.496, 7.154, 18.387], [7.236, 2.977, 18.054], [6.296, 9.324, 14.196], [10.202, 5.431, 13.127], [1.687, 10.407, 18.048], [1.497, 4.411, 12.859], [7.682, 2.5, 14.548], [9.075, 1.893, 16.14], [-0.206, 9.022, 16.317]]}, "run_times": ["melt and quench of 2 cells with the learned potential PET-MAD, 64 runs (166 atoms): 2,061 to 5,567 s each on 4 vCPUs (AMD EPYC, Intel Xeon).", "r²SCAN relaxation in VASP, 128 runs (166 atoms): 935 to 7,889 s each on 16 vCPUs (AMD EPYC, Intel Xeon).", "HSE06 single point in VASP, 4 runs (166 atoms): 1,552 to 1,945 s each on 16 vCPUs (AMD EPYC)."]}